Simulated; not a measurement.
{"formula": "NaAu2F7", "space_group": "C2/c", "property": "electric field gradients and quadrupole couplings", "method": {"name": "r²SCAN", "program": "dft", "known_error": "These runs use's own PAW data, which differ from the ground state's."}, "notes": ["The gradients are for atoms at rest. Vzz is the tensor's principal value of largest size. A coupling is the size of eQVzz/h, for the isotope's tabulated quadrupole moment Q (Stone, IAEA, INDC(NDS)-0833, 2021). A site's number counts its element's sites in the structure's order.", "Spin–orbit coupling is left out, which can move the gradients at and beside Au. In our tests it moved some heavy elements' by next to nothing, and Bi's in Bi₂Se₃ by over half.", "The remaining notes are on the crystal's structure and ground state.", "In our tests on compounds of Rh, Ir, Pd, Pt or Au with oxygen or a halogen, the gap in r²SCAN was typically 30 to 50% narrower than HSE06's, which may itself be too wide.", "With spin–orbit coupling a gap in r²SCAN is usually too narrow, so it needn't be nearer the real one than the gap without."], "caution": "Some of these results are doubtful; see the notes after them.", "values": {"sites": {"Na": {"Vzz_1e21_V_per_m2": -0.37, "asymmetry": 0.98, "isotope": "23Na", "quadrupole_coupling_size_MHz": 0.927, "highest_NQR_line_MHz": 0.533}, "Au": {"Vzz_1e21_V_per_m2": -22.3, "asymmetry": 0.64, "Vzz_axis": "at 89° to its shortest bond (to F)", "isotope": "197Au", "quadrupole_coupling_size_MHz": 295, "highest_NQR_line_MHz": 157}, "F1": {"Vzz_1e21_V_per_m2": 18.7, "asymmetry": 0.9}, "F2": {"Vzz_1e21_V_per_m2": 26.9, "asymmetry": 0.05}, "F3": {"Vzz_1e21_V_per_m2": 23.7, "asymmetry": 0.06}, "F4": {"Vzz_1e21_V_per_m2": 23.0, "asymmetry": 0.1}}}, "structure": {"cell": {"a": 9.884, "b": 8.882, "c": 7.543, "beta": 111.41}, "sites": [["Na", "4e", 0, 0.1905, 0.25], ["Au", "8f", 0.1865, 0.4389, 0.8799], ["F", "4e", 0, 0.6715, 0.25], ["F", "8f", 0.1329, -0.0356, -0.0095], ["F", "8f", 0.0848, 0.3973, 0.4424], ["F", "8f", 0.2074, 0.2255, 0.1761]], "relaxed_in": "r²SCAN", "starting_structure": "a guess, made by putting other elements into another crystal's structure, and relaxing or resizing it with learned potentials"}, "ground_state": {"method": "r²SCAN", "program": "dft", "energy_above_hull_meV_per_atom": 20, "magnetic_order": "none"}, "notes_on_the_results": {"notes": ["By Löwdin's projections in the DFT code, Au's d orbitals hold 8.82 electrons, and dxy + dx²−y² − (dxz + dyz)/2 − dz² is −0.90, with z along the axis of Vzz. These counts move charge from anions to cations, so they compare only between sites with like neighbours, and to about 0.03 electron. A positive imbalance makes Vzz more positive, but uneven p orbitals, which aren't counted, often outweigh it.", "The gradient at Au is less sure than the known error says. Those of linear gold(I) were 11 to 38% too small, and those of square-planar gold(III) up to 1.9 mm/s off, most of all where the measured one is near zero.", "Where the asymmetry is near 1, Vzz's sign and axis say little.", "The remaining notes are on the crystal's structure and ground state.", "The crystal's relaxation moved far from the starting structure."]}, "run_times": {"this_property": ["r²SCAN single point with electric field gradients (20 atoms, 147 k-points): 37 s on 4 vCPUs (Intel Xeon).", "r²SCAN single point (20 atoms, 147 k-points): 16 s on 16 vCPUs (Intel Xeon).", "Together these used 6.7 vCPU-minutes."]}}